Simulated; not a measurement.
{"formula": "Bi3TiO7", "space_group": "C222_1", "property": "electric field gradients and quadrupole couplings", "method": {"name": "r²SCAN", "program": "dft", "known_error": "In our tests on 74 crystals, none a known magnet or with a U, 83 quadrupole couplings lay typically 10% from the measured ones, but small ones can be far off, and in four salts with nearly degenerate d orbitals Fe's Mössbauer splittings were mostly 1.6 to 3 times too large."}, "notes": ["The gradients are for atoms at rest. Vzz is the tensor's principal value of largest size. A coupling is the size of eQVzz/h, for the isotope's tabulated quadrupole moment Q (Stone, IAEA, INDC(NDS)-0833, 2021, and for Bi arXiv:2503.19488). A site's number counts its element's sites in the structure's order. The gradients are calculated with harder PAW data than usual, which can change the gradients at elements other than Bi by about a tenth.", "Spin–orbit coupling is left out, which can move the gradients at and beside Bi. In our tests it moved some heavy elements' by next to nothing, and Bi's in Bi₂Se₃ by over half.", "At Ti, O1, O2, O3, O4 and O5, a coarser mesh of k-points may change the gradient by up to a quarter, or by 0.04 × 10²¹ V/m² where it is small.", "The gradients are those of the magnetic state, whose order, uneven filling of the orbitals or slight distortion can give a site a gradient or an asymmetry that the structure's symmetry forbids. Where it makes a site's atoms differ, the largest is given. An NQR line leaves out the hyperfine field of that order, which would split it.", "The remaining notes are on the crystal's structure and ground state.", "Without a U, r²SCAN can turn an insulating oxide or halide with moments into a metal.", "r²SCAN can give a metal moments that are too large, or that the real one lacks, and can choose the wrong order."], "caution": "Some of these results are doubtful; see the notes after them.", "values": {"sites": {"Bi1": {"Vzz_1e21_V_per_m2": -16.9, "asymmetry": 0.73, "Vzz_axis": "along a", "isotope": "209Bi", "quadrupole_coupling_size_MHz": 173, "highest_NQR_line_MHz": 27.5}, "Bi2": {"Vzz_1e21_V_per_m2": -18.1, "asymmetry": 0.15, "Vzz_axis": "at 32° to its shortest bond (to O)", "isotope": "209Bi", "quadrupole_coupling_size_MHz": 184, "highest_NQR_line_MHz": 30.7}, "Ti": {"Vzz_1e21_V_per_m2": -1.75, "asymmetry": 0.3, "isotope": "49Ti", "quadrupole_coupling_size_MHz": 10.4, "highest_NQR_line_MHz": 2.21}, "O1": {"Vzz_1e21_V_per_m2": 6.92, "asymmetry": 0.03, "isotope": "17O", "quadrupole_coupling_size_MHz": 4.28, "highest_NQR_line_MHz": 1.28}, "O2": {"Vzz_1e21_V_per_m2": -1.08, "asymmetry": 0.11, "isotope": "17O", "quadrupole_coupling_size_MHz": 0.669, "highest_NQR_line_MHz": 0.2}, "O3": {"Vzz_1e21_V_per_m2": -3.64, "asymmetry": 0.13, "isotope": "17O", "quadrupole_coupling_size_MHz": 2.25, "highest_NQR_line_MHz": 0.673}, "O4": {"Vzz_1e21_V_per_m2": 4.05, "asymmetry": 0.86, "isotope": "17O", "quadrupole_coupling_size_MHz": 2.51, "highest_NQR_line_MHz": 0.678}, "O5": {"Vzz_1e21_V_per_m2": 3.8, "asymmetry": 0.72, "isotope": "17O", "quadrupole_coupling_size_MHz": 2.35, "highest_NQR_line_MHz": 0.651}}}, "structure": {"cell": {"a": 7.759, "b": 10.573, "c": 7.514}, "sites": [["Bi", "4a", 0.0512, 0, 0], ["Bi", "8c", 0.2344, 0.2649, 0.7602], ["Ti", "4a", 0.5126, 0, 0], ["O", "4b", 0, 0.1411, 0.25], ["O", "4b", 0, 0.5575, 0.25], ["O", "4b", 0, 0.8559, 0.25], ["O", "8c", 0.17, 0.3685, 0.0464], ["O", "8c", 0.2055, 0.3813, 0.4634]], "relaxed_in": "r²SCAN", "starting_structure": "a calculated one from the Alexandria database"}, "ground_state": {"method": "r²SCAN", "program": "dft", "energy_above_hull_meV_per_atom": 68, "magnetic_order": "ferromagnetic", "kind_of_order_is_decided_in_this_method": false}, "notes_on_the_results": {"notes": ["By Löwdin's projections, Bi1's p orbital along the axis of Vzz holds 0.54 electrons, and the two across it 0.53 each on average; Bi2's p orbital along the axis of Vzz holds 0.56 electrons, and the two across it 0.53 each on average. These counts move charge from anions to cations, so they compare only between sites with like neighbours, and to about 0.03 electron. In our tests an imbalance of under 0.2 electron followed the gradient poorly.", "Where the asymmetry is near 1, Vzz's sign and axis say little.", "The remaining notes are on the crystal's structure and ground state.", "The magnetic order is undecided, since the lowest states are too close to rank with confidence.", "The ground state's Fermi level lies about 0.4 eV below a gap of about 2.1 eV, with 2 holes between them for every 22 atoms."]}, "run_times": {"this_property": ["r²SCAN single point with electric field gradients, 2 runs (22 atoms, spin-polarised, 800 eV cutoff): 5.0 min (300 k-points) and 8.2 min (576 k-points) on 16 vCPUs (AMD EPYC).", "r²SCAN single point (22 atoms, 300 k-points, spin-polarised): 2.7 min on 16 vCPUs (AMD EPYC).", "Together these used 4.2 vCPU-hours."]}}